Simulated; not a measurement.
{"material": "amorphous Zr₅₄Nb₄₆", "nominal_atomic_percent": {"Nb": 46.0, "Zr": 54.0}, "how_its_cells_were_made": "The learned potential PET-MAD-S 1.6 cooled 6 melts of about 100 atoms (starting temperature 2000 to 2200 K) at 16 to 150 K/ps, with its pressure corrected to DFT's, to 45% of their starting temperature, and then to 300 K in a few ps. VASP, in r²SCAN at one k-point, without spin, then relaxed each glass's atoms and volume at 0 K. So fast a quench leaves more disorder than a real glass has, and the composition may really crystallise or unmix.", "cell": "Number 5 of 6. One cell's values scatter about the glass's.", "atoms_in_the_cell": {"Nb": 46, "Zr": 54}, "structure": {"method": "A learned potential's quench, relaxed in r²SCAN by VASP.", "cubic_cell_side_angstrom": 12.8, "positions_angstrom": {"Nb": [[1.03, 7.76, 7.7], [7.83, 5.87, 1.27], [3.22, 5.33, 12.15], [4.71, 9.98, 0.28], [3.15, 5.17, 2.46], [4.86, 4.87, 6.83], [0.64, 5.13, 0.46], [7.21, 8.17, 12.3], [12.12, 12.07, 7.7], [4.29, 8.21, 11.2], [10.27, 0.87, 0.3], [2.06, 0.23, 2.88], [6.53, 1.25, 2.5], [0.19, 3.53, 5.92], [4.07, 11.18, 10.42], [2.5, 9.42, 9.05], [4.83, 11.56, 2.34], [5.04, 7.0, 0.98], [0.8, 10.24, 6.51], [7.46, 11.72, 3.75], [4.14, 1.11, 9.74], [10.08, 11.01, 2.42], [5.25, 9.51, 8.39], [7.8, 1.59, 5.13], [6.83, 2.43, 10.17], [2.71, 10.87, 4.63], [6.85, 10.3, 10.8], [5.21, 3.32, 4.49], [6.8, 7.43, 9.55], [7.81, 9.61, 7.65], [7.88, 3.77, 3.05], [0.61, 4.83, 3.31], [11.41, 7.29, 11.99], [4.4, 3.86, 9.45], [5.77, 0.16, 12.05], [8.51, 9.3, 4.85], [11.02, 8.9, 3.99], [2.15, 7.54, 0.81], [7.16, 4.73, 8.61], [5.58, 4.22, 1.57], [2.41, 2.82, 4.19], [7.13, 12.08, 6.52], [1.94, 2.79, 1.15], [12.57, 2.21, 12.53], [4.09, 1.82, 2.12], [6.44, 12.35, 9.04]], "Zr": [[10.22, 10.54, 12.18], [6.83, 8.93, 2.46], [11.67, 0.12, 10.61], [9.04, 5.7, 11.06], [2.1, 10.39, 1.78], [2.83, 0.06, 12.58], [12.05, 6.34, 5.76], [1.05, 8.13, 4.02], [12.35, 9.1, 1.16], [1.58, 12.47, 9.5], [7.74, 2.64, 0.19], [9.33, 8.67, 10.1], [3.77, 11.84, 7.35], [2.88, 2.55, 7.28], [10.92, 9.19, 7.0], [11.47, 6.73, 9.07], [10.49, 3.98, 4.26], [10.38, 4.14, 7.75], [10.49, 4.06, 0.99], [5.78, 6.11, 3.83], [2.53, 5.6, 5.41], [11.59, 6.52, 2.41], [4.58, 2.68, 12.17], [9.48, 8.23, 1.27], [6.12, 5.33, 11.54], [5.85, 2.06, 7.33], [3.42, 8.38, 6.27], [8.49, 0.14, 11.01], [1.9, 2.91, 10.74], [5.56, 10.11, 5.21], [12.45, 1.83, 2.98], [7.75, 4.36, 5.91], [1.32, 4.97, 8.29], [3.89, 8.41, 3.18], [8.94, 6.59, 4.04], [7.65, 11.57, 0.87], [9.8, 2.81, 10.78], [8.86, 1.43, 8.05], [6.39, 7.36, 6.46], [4.0, 6.65, 8.9], [11.0, 1.6, 5.84], [9.93, 11.74, 5.53], [9.11, 6.78, 7.28], [12.1, 4.54, 10.84], [12.24, 9.73, 9.74], [12.55, 11.45, 3.89], [9.57, 11.39, 8.75], [4.65, 0.47, 4.84], [12.55, 2.21, 8.6], [1.25, 0.49, 5.86], [12.68, 12.22, 0.72], [9.5, 1.09, 2.91], [1.56, 10.05, 11.77], [1.31, 7.08, 10.74]]}}, "density": {"method": "The volume that VASP's r²SCAN gave after the learned potential's quench.", "known_error": "Against 31 measured amorphous metals it was 3% high on average, and its root-mean-square error in a change was 9%.", "g_per_cm3": 7.28}, "resistivity": {"method": "Calculated by the Kubo–Greenwood formula, in r²SCAN without spin, by our plane-wave PAW DFT code, at 500 eV on a shifted 3×3×3 mesh. The formula's delta function is broadened to a half-width of 0.1 eV at 1/e of its height. The conductivity is averaged over the axes. The structure is VASP's relaxed one, with no thermal motion, so the temperature enters only by the Fermi function. Spin–orbit coupling, localisation beyond the cell, and a real sample's impurities, voids and surfaces are left out.", "known_error": "It narrowly missed our bar on 93 measured amorphous metals with under 40% of Mn, Fe and Co. It was about 10% low on average, and the root-mean-square error of the logarithm was 26% (32% among films), against 53% for one constant. By a split made afterwards, the 71 that are based on transition metals give 21% against 28%, with 83% of clearly different pairs in the right order, where our bar is 85%. All ten that measure over 300 µΩ cm came out at 0.4 to 0.7 of that. Only one of the 93 held nitrogen, and none was a boride or phosphide of an early transition metal.", "cautions": ["Some of these results are doubtful; see the notes after them."], "at_300_k_microohm_cm": 122.0, "at_other_broadenings_microohm_cm": {"0.05 eV": 124.0, "0.2 eV": 123.0, "0.4 eV": 121.0}, "notes_on_the_results": {"cautions": ["In this cell, Bragg reflections are stronger than in most of our glasses, and such partial order can lower the resistivity.", "Among the checked alloys that were calculated at 100 to 200 µΩ cm, one constant did as well as this method (22%), so a small difference from another such alloy may not be real."]}}, "density_of_states": {"method": "Our sums over the same levels, in r²SCAN without spin, by our plane-wave PAW DFT code, each broadened by exp(−x²/s²) with s = 0.15 eV, and counting both spins.", "known_error": "It wasn't checked against measurements. A measured Sommerfeld coefficient is larger than the bare one, by the electrons' coupling to vibrations and spins.", "at_the_fermi_level_per_ev_and_atom": 1.1}, "run_times": ["r²SCAN ground state and Kubo–Greenwood sums in our DFT code (100 atoms): 412 s on 16 vCPUs (AMD EPYC)."]}